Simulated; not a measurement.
{"film": "amorphous In–Ga–Zn oxide (In:Ga:Zn = 1:1:2)", "defect": "one H in an oxygen vacancy", "series": "Single H atoms in oxygen vacancies in amorphous In–Ga–Zn oxide (In:Ga:Zn = 1:1:2), from site to site", "method": "Plane-wave PAW DFT in our DFT code, at the one k-point (¼, ¼, ¼) and at the film's own fixed lattice. r²SCAN found the structures, with the middle of a smooth cutoff at 330 eV in the searches and then at 540 eV. HSE06, DD-PBE0 and HISS are single points at those structures, at 510 eV. DD-PBE0 has 1/ε∞ = 0.28 of exact exchange, by the film's calculated ε∞, and HISS is a double range-separated hybrid. An even number of electrons was relaxed without spin, and then tested for a lower magnetic state in r²SCAN, but in the hybrids only at saddles with a narrow gap. \"HSE06, relaxed\" is no single point, but has each structure converged again in HSE06. At each charge DFT relaxed starting structures about the site, and for a full shell that stayed there a learned potential proposed more. The lowest form at the site was taken, which needn't be the lowest in the cell. Where hops were searched, it then settled, step by step, into any lower minimum that it reaches with its electrons kept, either over less than 0.2 eV or, if that minimum is no hop away, by a way no higher than its lowest hop. Values are for the settled form unless they say otherwise. Only forms with the H on metal were searched, and a hydroxyl beside trapped electrons may lie lower. Further electrons count as the defect's if a metal within 4.2 Å of the H has a good share of them, so their trap may be a new bond beside it. Some starts at −1 moved metals or an O by 1 to 3 Å to make room for one, and how fast such a form arises is unknown. The learned potential followed up only the first round of those starts, and only where that gave a new or lower form. A formation energy has the Fermi level at the conduction edge, counts O from ½O₂ and H from ½H₂ at rest, and has Kumagai and Oba's correction for a charge's images. A level (q/q′) is the Fermi level at which those charges tie. Levels are counted from the same method's conduction edge in the perfect cell, with its atoms at rest, so a negative one is in the gap and a positive one in the band. That edge is at Γ, from a 2×2×2 mesh. Electrons that spread over more than a quarter of the atoms are the band's, and give no value. Atoms' shares and charges, lengths and harmonic wavenumbers are r²SCAN's. A free energy adds the ideal gas and three modes for each atom that comes or goes, and no other change in the film's vibrations or edges. To see whether the glass itself had relaxed, each full shell's form was undone, with any missing O put back in the best of up to 25 holes. A form one hop away wasn't, and may include such a gain. It's the end of one of the lowest few hops, and others may end lower. In, Ga and Zn count as bonded to O within 2.65, 2.35 and 2.5 Å, and to H within 2.45, 2.2 and 2.25. A bond to O is broken or made if it passes that by 0.15 Å on both sides. Coordinates are in Å from the O, the vacant site, the H or the middle of two H.", "film's_making": "The film is modelled by 8 cubic, periodic and stoichiometric cells of 162 atoms, with no surface and no hydrogen of their own. A learned potential cooled each from a melt, at 30 K/ps from 1,900 to 700 K, at no pressure. Most compositions were cooled more slowly, but those like this one then tend to crystallise. r²SCAN relaxed the cells to zero pressure, though a cube keeps a shear stress of about 1 GPa, and aged them: it put a vacancy (neutral, and +2) or a proton at each O, or a hydride beside each metal atom, relaxed, undid that and relaxed again, and kept any form that was over 0.04 eV lower with no O–O or metal–metal bond. A wider search can still find lower ones. A sputtered or ALD film isn't made so, and its structure may differ.", "known_errors": "At 34 sites r²SCAN's search was repeated with twice the effort and another seed. Of their 60 forms, 49 kept their energy within 0.05 eV. Seven came out lower, by up to 0.4 eV (about 30% of r²SCAN's gap), and four higher, by up to 0.75. Forms in five compositions were relaxed again in cells eight times as large, in r²SCAN at the lower cutoff and with no new search. Some bare vacancies then gave their electrons to the band, and fell by 0.4 to 1.5 eV (30% of r²SCAN's gap or more), so the small cell can hold forms that a film wouldn't. They were all three neutral ones whose filled level lay within 0.3 eV of the conduction edge, three of 13 from there to 0.7, and seven of nine at +1 within 0.6, but none of 13 deeper forms. With electrons kept at the defect, 39 levels moved by 0.05 eV (root mean square; 4% of that gap), and 81 formation energies by 0.06, but 20 others, in which more than five atoms move over 0.5 Å, by 0.18 (15%). At the same structures, 16 r²SCAN levels differed in VASP by 0.04 eV, and 40 formation energies by 0.07 (root mean squares; 3 and 5% of the gap). From each method's conduction edge, 29 levels lay on average 0.57 eV higher in r²SCAN than in the RPA with G₀W₀'s edge, and 0.40 higher in HSE06 (19 and 14% of G₀W₀'s gap). DD-PBE0's and HISS's differed from the RPA's by 2 and 5% of it (root mean squares), though their gaps are 17% wider. Those tests were made before starts that rearrange the film were added at −1. With about twice the starts, that form's energy then stayed within 0.05 eV at 11 of 16 sites, fell at two, by up to 0.7 eV (about half of r²SCAN's gap), and rose at three, by up to 0.5. In cells eight times as large, 20 forms with two electrons trapped beside one H were relaxed again too. Five of the nine whose filled level lay over r²SCAN's conduction edge or within 0.3 eV of it gave them to the band, but none of 11 deeper ones. With their electrons kept, their levels moved by 0.05 eV (root mean square; 3% of r²SCAN's gap). ", "lab_check": "We found no measured thermodynamic level or formation energy of this defect in an amorphous film, so those and their trends with composition are unchecked. In crystalline ZnO, r²SCAN makes H on an O site a shallow donor, as is observed. Five of hydrogen's harmonic wavenumbers in crystalline ZnO and In₂O₃ were 5.3% from measured ones in r²SCAN (root mean square, with the stretches' anharmonicity taken out), which just misses our bar of 5%. This defect's two were 8% low and 5% high. HSE06's gap of amorphous InGaZnO₄ is 21% under measured ones, and DD-PBE0's and HISS's are 8 to 9% over.", "cell": {"atoms": "In18 Ga18 Zn36 O90", "side_Å": 12.91, "film's_density_g/cm³": 5.67}, "site": "cell 7, site 125 (InZn2), an O that was chosen at random, apart from its cell's others", "that_O_in_the_perfect_film": {"its_metals_(and_how_many_O_each_has)": "Zn at 1.94 Å (4 O), Zn at 1.94 Å (4 O), In at 2.09 Å (5 O)", "Bader_charge_e": -1.27, "electron's_potential_energy_over_the_mean_at_O_eV": 0.68, "atoms_within_3.5_Å_xyz": "O 0.00 0.00 0.00; Zn -0.07 -1.86 -0.53; Zn 1.71 -0.21 0.88; In -2.03 0.35 0.36; O 1.55 -2.17 0.74; O -2.10 -1.90 -0.13; O -2.01 2.12 -0.86; O -0.82 2.56 1.62; O 1.72 0.86 2.50; Ga -0.74 3.18 -0.16; Ga 0.17 1.79 2.98; O -0.71 -1.34 -3.15"}, "cell's_gap_eV": {"r²SCAN": 1.4, "HSE06": 2.58, "DD-PBE0": 3.57, "HISS": 3.47, "HSE06, relaxed": 2.64}, "calculated_static_permittivity_in_the_correction": 11.5, "charges": [{"charge": "+1", "starting_structures": "28", "hydrogen_is": "H on metal", "hydrogen": [{"nearest_O_Å": 2.611, "its_metals": "Zn at 1.66 Å (3 O), Zn at 1.81 Å (3 O)", "Bader_charge_e": -0.41}], "from_the_chosen_site_Å": 0.82, "film's_change": {"furthest_move": "Zn by 0.83 Å", "move_over_0.5_Å": "1 Zn, 1 In and 1 O", "bonds_broken": "2 In–O and 2 Zn–O", "bonds_made": "2 In–O and 1 Zn–O"}, "atoms_within_3.5_Å_xyz": "H 0.00 0.00 0.00; Zn 1.12 -0.15 1.22; Zn -0.68 -1.68 -0.04; O 0.84 -2.11 1.29; O -2.29 1.68 -0.42; O -1.29 -1.18 -2.60; O -2.59 -1.75 0.44; O 0.99 0.81 2.90; O 3.13 -0.55 0.88; Ga -1.44 3.16 0.21", "H's_wavenumbers_cm⁻¹": [1426, 959, 497], "formation_energy_eV": {"r²SCAN": 2.61, "HSE06": 2.64, "DD-PBE0": 3.08, "HISS": 3.18, "HSE06, relaxed": 2.65}, "of_which_the_images'_correction_in_r²SCAN_eV": 0.1, "to_add_for_a_free_energy_eV": {"for its H, against 0.05 bar of H₂": {"100 °C": 0.29}, "note": "Those two gases can't be in equilibrium together. In H₂, water sets a far lower potential for O, which wasn't calculated."}}, {"charge": "0", "starting_structures": "11, of which 4 gave electrons to the conduction band", "hydrogen_is": "H on metal", "hydrogen": [{"nearest_O_Å": 2.574, "its_metals": "Zn at 1.69 Å (3 O), Zn at 1.75 Å (4 O)", "Bader_charge_e": -0.41}], "trapped_electrons": {"of_the_highest_filled_level": "In with 4 O has 24% (and gains 0.45 e), Zn with 3 O has 12% (and gains 0.16 e)", "closest_of_those_metals": "In–Zn at 3.00 Å, against 3.34 in the perfect film"}, "from_the_chosen_site_Å": 1.1, "film's_change": {"furthest_move": "O by 2.39 Å", "move_over_0.5_Å": "2 O, 3 Zn and 1 In", "bonds_broken": "4 Zn–O", "bonds_made": "1 Ga–O and 4 Zn–O"}, "trapped_electrons'_Kohn–Sham_level_eV": {"r²SCAN": -0.27, "HSE06": -0.86, "DD-PBE0": -1.74, "HISS": -1.38, "HSE06, relaxed": -0.86}, "formation_energy_eV": {"r²SCAN": 3.97, "HSE06": 3.88, "DD-PBE0": 3.93, "HISS": 4.27, "HSE06, relaxed": 3.87}}, {"charge": "−1", "starting_structures": "64, of which 29 gave electrons to the conduction band, 2 went to another place or bonding and 2 trapped their charge elsewhere in the film", "hydrogen_is": "H on metal", "hydrogen": [{"nearest_O_Å": 2.577, "its_metals": "Zn at 1.70 Å (3 O), Zn at 1.75 Å (4 O)", "Bader_charge_e": -0.42}], "trapped_electrons": {"of_the_highest_filled_level": "In with 3 O has 22% (and gains 0.80 e), Zn with 3 O has 14% (and gains 0.32 e)", "closest_of_those_metals": "In–Zn at 2.68 Å, against 3.34 in the perfect film"}, "from_the_chosen_site_Å": 1.16, "film's_change": {"furthest_move": "O by 2.49 Å", "move_over_0.5_Å": "3 O, 3 Zn and 1 In", "bonds_broken": "1 In–O and 4 Zn–O", "bonds_made": "1 Ga–O and 5 Zn–O"}, "atoms_within_3.5_Å_xyz": "H 0.00 0.00 0.00; Zn 0.46 -0.02 1.64; Zn -0.93 -1.49 0.00; O 0.58 -2.01 1.51; O -1.35 0.22 2.47; O -1.41 -1.10 -2.24; O -2.66 1.70 0.09; O 3.10 -0.58 1.17; O -2.86 -1.64 0.65", "H's_wavenumbers_cm⁻¹": [1339, 1044, 616], "trapped_electrons'_Kohn–Sham_level_eV": {"r²SCAN": -0.32, "HSE06": -0.97, "DD-PBE0": -1.85, "HISS": -1.48, "HSE06, relaxed": -1.02}, "formation_energy_eV": {"r²SCAN": 4.02, "HSE06": 3.63, "DD-PBE0": 3.27, "HISS": 3.71, "HSE06, relaxed": 3.6}, "of_which_the_images'_correction_in_r²SCAN_eV": 0.13, "to_add_for_a_free_energy_eV": {"note": "Those two gases can't be in equilibrium together. In H₂, water sets a far lower potential for O, which wasn't calculated."}}], "level_(+1/−1)_from_the_conduction_edge_eV": {"r²SCAN": 0.71, "HSE06": 0.49, "DD-PBE0": 0.09, "HISS": 0.26, "HSE06, relaxed": 0.47}, "stable_charge_at_the_conduction_edge,_before_any_hop": {"r²SCAN": "+1", "HSE06": "+1", "DD-PBE0": "+1", "HISS": "+1", "HSE06, relaxed": "+1"}, "those_methods_agree_on_it": true, "formation_energy_of_this_site's_vacancy_with_no_H,_before_any_settling_elsewhere,_by_charge_eV": {"+2": {"r²SCAN": 2.55, "HSE06": 2.75, "DD-PBE0": 3.61, "HISS": 3.58, "HSE06, relaxed": 2.8}, "0": {"r²SCAN": 3.32, "HSE06": 3.05, "DD-PBE0": 3.12, "HISS": 3.43, "HSE06, relaxed": 3.04}}, "energy_of_filling_it_from_H₂,_for_each_H,_with_electrons_at_the_conduction_edge_eV": {"from charge 0 to +1": {"r²SCAN": -0.71, "HSE06": -0.41, "DD-PBE0": -0.05, "HISS": -0.25, "HSE06, relaxed": -0.38}, "from charge +2 to +1": {"r²SCAN": 0.06, "HSE06": -0.12, "DD-PBE0": -0.54, "HISS": -0.39, "HSE06, relaxed": -0.15}}, "notes": ["At charge 0, in r²SCAN, the highest filled level lies over the conduction edge or within 0.6 eV of it, so in a larger cell the band may take its electrons.", "At charge −1, a start in which the vacancy or its H went to another place or bonding lay 0.1 eV lower in the search."], "note_on_the_runs": "A run of rough relaxations has up to four, with the time of all and the steps of the longest.", "run_times": ["rough r²SCAN relaxations of a search, in our DFT code, 15 runs (162 atoms): 50 to 312 s each on 8 vCPUs (AMD EPYC).", "relaxations with a learned potential, and not DFT, 2 runs (162 atoms): 3 to 5 s each on one shared H100.", "rough r²SCAN relaxations of a search, in our DFT code, 31 runs (162 atoms): 100 to 2,192 s each on 4 vCPUs (AMD EPYC, Intel Xeon).", "r²SCAN relaxation and single point, in our DFT code, 3 runs (162 atoms): 163 to 998 s each on 8 vCPUs (AMD EPYC, Intel Xeon).", "single points in HSE06, DD-PBE0, HISS, with the search for lower states, in our DFT code, 2 runs (162 atoms): 38 to 43 s each on one H200.", "HSE06 relaxation and single point, in our DFT code, 2 runs (162 atoms): 20 to 24 s each on one H200.", "r²SCAN force constants by finite differences, in our DFT code, 3 runs (162 atoms): 167 to 595 s each on 8 vCPUs (AMD EPYC, Intel Xeon).", "single points in HSE06, DD-PBE0, HISS, with the search for lower states, in our DFT code, 2 runs (162 atoms): 52 to 156 s each on one H100.", "HSE06 relaxation and single point, in our DFT code, 2 runs (162 atoms): 28 to 58 s each on one H100.", "the molecule O₂ in each method, in our DFT code (2 atoms): 54 s on one H200.", "the molecule H₂ in each method, in our DFT code (2 atoms): 43 s on one H200.", "r²SCAN relaxation and single point, in our DFT code (162 atoms): 19 s on one H200.", "single points in r²SCAN, HSE06, DD-PBE0, HISS, with the search for lower states, in our DFT code (162 atoms): 115 s on one H200.", "single points in HSE06, with the search for lower states, in our DFT code (162 atoms): 37 s on one H200."]}